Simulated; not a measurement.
{"formula": "La4Au2O9", "space_group": "Pbcn", "property": "elastic stiffness", "method": {"name": "r²SCAN, from the stresses under strains of about 1% with the atoms relaxed, at 0 K", "program": "dft", "known_error": "In our tests of r²SCAN on semiconductors and insulators without moments, the bulk modulus was typically 6% from the measured one (167 crystals), and the shear modulus 4%, mostly too high (57)."}, "notes": ["The constants are the independent ones, in Voigt's notation, with x along a and y in the plane of a and b.", "The first three moduli are a polycrystal's, as Hill's means of Reuss's and Voigt's bounds, and they give the sound speeds and the Debye temperature. The hydrostatic bulk modulus is a single crystal's, in the limit of zero pressure. The minimum conductivity is Cahill's estimate of what vibrations alone would carry in the same solid fully disordered, at high temperature, and isn't the crystal's.", "An elastically stable crystal can still have unstable vibrations.", "The values leave out spin–orbit coupling.", "The remaining notes are on the crystal's structure and ground state.", "In our tests on compounds of Rh, Ir, Pd, Pt or Au with oxygen or a halogen, the gap in r²SCAN was typically 30 to 50% narrower than HSE06's, which may itself be too wide."], "structure": {"cell": {"a": 12.121, "b": 6.342, "c": 12.123}, "sites": [["La", "8d", 0.0111, 0.243, 0.089], ["La", "8d", 0.1598, 0.1989, 0.7641], ["Au", "8d", 0.229, 0.4217, 0.511], ["O", "4c", 0, 0.0228, 0.25], ["O", "8d", 0.0799, 0.391, 0.5859], ["O", "8d", 0.1181, 0.0554, 0.9475], ["O", "8d", 0.1643, 0.4436, 0.356], ["O", "8d", 0.1991, 0.1189, 0.1566]], "relaxed_in": "r²SCAN", "starting_structure": "a measured one from the Crystallography Open Database"}, "values": {"bulk_modulus_GPa": 114, "shear_modulus_GPa": 46.2, "young_modulus_GPa": 122, "poisson_ratio": 0.32, "elastically_stable": true, "elastic_constants_GPa": {"C11": 200, "C12": 74.2, "C13": 80.1, "C22": 162, "C23": 84.9, "C33": 196, "C44": 43.9, "C55": 39.7, "C66": 44.0}, "density_g_per_cm3": 7.79, "hydrostatic_bulk_modulus_GPa": 114, "bulk_modulus_bounds_GPa": [114, 115], "shear_modulus_bounds_GPa": [45.8, 46.7], "universal_anisotropy_index": 0.11, "bulk_over_shear_modulus": 2.48, "young_moduli_along_x_y_z_GPa": [154, 115, 141], "linear_compressibilities_along_x_y_z_per_TPa": [2.67, 3.7, 2.41], "longitudinal_sound_speed_km_per_s": 4.75, "transverse_sound_speed_km_per_s": 2.44, "mean_sound_speed_km_per_s": 2.73, "debye_temperature_K": 326, "minimum_lattice_thermal_conductivity_W_per_m_K": 0.86}, "ground_state": {"method": "r²SCAN", "program": "dft", "energy_above_hull_meV_per_atom": 7, "magnetic_order": "none"}, "run_times": {"this_property": ["r²SCAN relaxation in a fixed cell for the elastic constants, 6 runs (60 atoms, 24 k-points, 5 steps): 43 s to 2.2 min each on 16 vCPUs, summing to 7.1 min.", "r²SCAN relaxation in a fixed cell for the elastic constants (60 atoms, 24 k-points, 1 step): 45 s on 4 vCPUs (AMD EPYC).", "Together these used 1.9 vCPU-hours."]}}